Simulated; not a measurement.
{"title": "A matched pair for the selective deposition of HfO₂: HfCl₄, with aniline as the inhibitor, on Cu(111) and on chlorinated cristobalite", "precursor": "HfCl₄ [hafnium tetrachloride]", "inhibitor": "aniline", "co-reactant": "H₂O [water]", "series": ["Selective deposition: HfCl₄ [hafnium tetrachloride], after aniline, on two surfaces. The first is bare Cu(111), and the second is each member in turn"], "method": "Plane-wave PAW DFT, on periodic slabs. Learned potentials quenched any glass and proposed the poses and paths, and r²SCAN+rVV10 refined the lowest, so it gives the structures, bond lengths and charges. The other functionals' energies are single points on those structures, with hybrids only where the slab has a gap. A lower pose or path may exist, and only a few sorts of first reaction were searched. On a layer those were up to three sorts at what is left of the surface, and one attack on the inhibitor.", "known_errors": "Such calculations failed our test of whether they predict a measured selectivity. A kinetic rule, which we fixed beforehand, turned their energies into a call of growth on one surface, on the other, or with no selectivity. It was right for 22 of 50 published cases (44%), where always saying “no selectivity” is right for 25. Of the 25 selective cases it got 6 and had 3 backwards, and it called 9 of the other 25 selective. Where all the functionals agreed it was right for 19 of 38. On 24 further cases it got 11, as does that same guess. This tests the slabs, the energies and that rule together, and says nothing of any one energy's accuracy. The simpler comparisons of rates that are given here weren't tested themselves, and neither they nor the methods' agreement should be read as a forecast of whether or where a film grows. Each surface is one small, ideal patch, which is taken to stay as it is. A rate is that of the most reactive site that was found, however scarce, so a face with few such sites can seem as reactive as one with many. Steps, grain boundaries, dirt, later reactions, the precursor's decomposition in the gas and the growth of nuclei are left out, so a ratio of first steps' rates isn't a film's selectivity. This method's transition states missed our check against measurements: r²SCAN+rVV10 put 18 of 19, mostly of small molecules on silicon and metals, lower against the gas than experiments do, and was off by 0.38 eV on average (76% of their mean size, or 3.7 decades in a rate at 250 °C), and rev-vdW-DF2 by 0.30 eV (59%). A second check judged r²SCAN+rVV10's mean errors by pass marks that we fixed beforehand. Its measurements are mostly of small molecules, and its desorptions mostly of weakly bound ones, near 200 K. The 55 free-energy barriers to desorption from metals were 22% off, mostly too high, which passes, but is no better than guessing one value for all (rev-vdW-DF2 was 30% off, mostly too low, and misses). Without Au and Ag r²SCAN+rVV10's error is 32%, which would miss. The 31 on bare oxides and graphite were 18% off, which passes (rev-vdW-DF2 was 29% off, and misses). The 20 prefactors of desorption were 1.5 decades off, mostly too high, which only just passes, but is no better than guessing one value for all. The 16 free-energy barriers to a first reaction on metals were 26% off, mostly too low, which misses (rev-vdW-DF2 was 26% off, mostly too low, and misses). The 14 free-energy barriers to a layer's decomposition on metals were 51% off, mostly too high, which misses, and is no better than guessing one value for all (rev-vdW-DF2 was 50% off, and misses). The worst was four times too high, in a perfect layer that left its fragments no free site, and 3 more layers gave no value. The 10 chances that a precursor reacts at a collision were 4.2 decades off, too high in 8, which misses, and is no better than guessing one value for all (rev-vdW-DF2 was 4.0 decades off, too high in 8, and misses). About half of those references are our estimates from the dose that saturates a face, whereas the calculation is for its best site. The 12 chances that H₂ or CH₄ reacts at a collision with a metal were 1.6 decades off, too high in 12, which passes (rev-vdW-DF2 was 1.0 decades off, too high in 10, and passes). The 43 full layers' densities were 27% off, which misses. On metals the outcome was right for 42 of 43 molecules that react on heating, and 18 of 27 that leave whole, which misses. Another 5 of its slowest cases hadn't ended. No rate was checked for a precursor of Mo, Ru or Hf, on a native oxide, or for any precursor on a layer.", "definitions": "Energies are electronic ones, in eV, with no zero-point term. A binding energy, a top and a reaction energy count from the surface and the molecule apart, and are negative where they lie lower. A reaction's top is its highest saddle, or what stands in for one, and its products may lie higher still. Its barrier is that top above the whole molecule's bound state, as it's given. No barrier was searched between that state and the gas or a path's start, so the desorption barrier is taken as the binding's size. A reaction's values are those of the site where its path was followed, and its product may lie lower at another. A table of the fastest reaction's rates takes each method's own fastest at each temperature. But on a layer each reaction's way in from the gas was followed too, and gives the top where it's the harder step. A layer's loss counts from the intact layer, with any co-reactant apart. It's that of one of the better-held molecules, so a weaker one may go sooner, and the last ones later. A method that has no value for it is given r²SCAN+rVV10's in the fates. Those and the uptakes are a freshly dosed layer's, before any co-reactant. A star marks what is bound to the surface, and ·H a molecule or ligand that has taken up a hydrogen.", "rates": {"about": "Rates are by transition-state theory, from each named method's energies on r²SCAN+rVV10's structures, with a value for each temperature. The spread is the range of the methods' logarithms. rev-vdW-DF2 and optB88-vdW are close kin, so their agreement shows little. Gases are ideal, with their translation, rigid rotation, symmetry number and spin. Calculated vibrations are r²SCAN+rVV10's harmonic ones, of the whole molecule and of the surface's light atoms that it engages. A small imaginary one counts as real, and any under 50 cm⁻¹ is raised to that. Vibrations from the clean face are r²SCAN+rVV10's harmonic ones for the same sort of state without the inhibitor, so they leave out any entropy that crowding takes. Estimated vibrations come from a rule of ours, which turns a gas's rigid motions into soft vibrations and is fitted to calculated ones, so their prefactors are only typical ones. On 919 calculated states, most of them outside that fit, it misses the free energy's thermal part by 12% on average (about 13-fold in a rate at 280 °C), and by far more with bulky ligands, so it's shifted to match a like calculated state where there is one. Every site is taken to cover 0.2 nm², to match the calculated one, to ignore its neighbours and to trap each molecule that strikes it while it's empty. Desorption follows from that by detailed balance. “At once” marks a constant over kT/h, about 10¹³ s⁻¹, where this theory fails and no spread is given. A reaction's rate is how fast an unreacted site is converted for good, if that were its only reaction. A product can fall back until its by-product leaves, or until a further step uses it up, which is assumed to take a second. Only the time that a site spends unreacted is counted, so a rate can exceed that step's. A layer's group that leaves as a molecule counts as lost only once it's in the gas. An H atom that splits off an arriving molecule on a metal is assumed not to return. The rate includes the wait for a molecule, so it can't exceed the collisions, and methods that all reach that limit may still differ on the barrier. Tunnelling, other conformers and a weakly bound molecule's free gliding are left out, so the spread isn't the whole error. These are single steps on an ideal face, and not rates of growth.", "celsius": [150, 250, 350], "pressures_Pa": {"precursor": 10, "inhibitor": 100, "co-reactant": 100}}, "surfaces": {"Cu(111)": {"is": "bare Cu(111)", "work_function_eV": {"r²SCAN+rVV10": 4.93}}, "chlorinated cristobalite": {"is": "α-cristobalite SiO₂(101) with 4.9 Cl per nm²", "slab's_band_edges_from_the_vacuum_eV": {"r²SCAN+rVV10": {"highest_filled": -8.57, "lowest_empty": -1.79}, "HSE06-D3(BJ)": {"highest_filled": -9.26, "lowest_empty": -1.52}}}}, "precursor_on_the_clean_surfaces": {"Cu(111)": {"cell": "0.88 nm², 64 atoms before the gas, 4×4 k-points and 510 eV", "whole_molecule": {"held_by": "4 bonds between its Hf and the face's Cu and 3 bonds between its Cl and the face's Cu", "shortest_distances_Å": {"its Hf to the face's Cu": 2.51, "its Cl to the face's Cu": 2.43}, "its_most_stretched_bond": "Hf–Cl, by 8%", "bader_charge_of_the_bound_molecule_e": -0.3, "binding_energy_eV": {"r²SCAN+rVV10": -1.24, "rev-vdW-DF2": -0.72, "optB88-vdW": -0.78, "spread": "0.52 eV (42%)"}, "vibrations": "calculated", "desorption": {"log10_prefactor_per_second_at_250_C": 16.5, "log10_rate_constant_per_second": {"r²SCAN+rVV10": [3.0, 5.6, 7.4], "rev-vdW-DF2": [9.2, 10.6, 11.6], "optB88-vdW": [8.5, 10.1, 11.1], "spread": [6.2, 5.0, 4.2]}}}, "fastest_reaction_by_r²SCAN+rVV10_at_250_C": {"equation": "HfCl₄ → HfCl₃* + Cl*", "doubts": ["Some of these results are doubtful; see the notes after them."], "sort": "scission of its Hf–Cl bond", "lengths_at_its_top_Å": {"Hf–Cl, parting": 2.95}, "bader_charge_of_the_gas's_atoms_at_its_end_e": -0.21, "reaction_energy_eV": {"r²SCAN+rVV10": -1.19, "rev-vdW-DF2": -0.71, "optB88-vdW": -0.77, "spread": "0.48 eV (40%)"}, "vibrations": "calculated", "log10_prefactor_per_second_at_250_C": 12.8, "notes_on_the_results": {"doubts": ["By r²SCAN+rVV10 at 250 °C its product mostly falls back, so its rate rests on the assumed further step, and would be higher if that is quicker, as when its parts move apart on the metal or one of them desorbs."]}}}, "chlorinated cristobalite": {"cell": "1.63 nm², 104 atoms before the gas, 1×1 k-points and 540 eV", "whole_molecule": {"held_by": "1 bond between its Hf and the face's Cl", "shortest_distances_Å": {"its Hf to the face's Cl": 3.11}, "bader_charge_of_the_bound_molecule_e": -0.01, "binding_energy_eV": {"r²SCAN+rVV10": -0.37, "rev-vdW-DF2": -0.29, "optB88-vdW": -0.48, "HSE06-D3(BJ)": -0.5, "ωB97M-V": -0.44, "spread": "0.21 eV (57%)"}, "vibrations": "calculated", "desorption": {"log10_rate_constant_per_second": {"r²SCAN+rVV10": ["at once", "at once", "at once"], "rev-vdW-DF2": ["at once", "at once", "at once"], "optB88-vdW": [12.1, 12.9, "at once"], "HSE06-D3(BJ)": [11.8, 12.7, "at once"], "ωB97M-V": [12.5, "at once", "at once"]}}}, "fastest_reaction_by_r²SCAN+rVV10_at_250_C": {"equation": "HfCl₄ → HfCl₃* + Cl*, opening one of the face's Si–O bonds", "doubts": ["Some of these results are doubtful; see the notes after them."], "sort": "scission of its Hf–Cl bond", "lengths_at_its_top_Å": {"Hf–Cl, parting": 2.71, "O–Si, parting": 2.31, "Hf–O, forming": 2.14, "Cl–Si, forming": 2.21}, "bader_charge_of_the_gas's_atoms_at_its_end_e": -0.13, "reaction_energy_eV": {"r²SCAN+rVV10": 1.55, "rev-vdW-DF2": 1.64, "optB88-vdW": 1.45, "HSE06-D3(BJ)": 1.39, "ωB97M-V": 1.4, "spread": "0.25 eV (16%)"}, "vibrations": "calculated", "log10_prefactor_per_second_at_250_C": 11.6, "notes_on_the_results": {"doubts": ["By r²SCAN+rVV10 at 250 °C its product mostly falls back, so its rate rests on the assumed further step, and would be higher if that is quicker."]}}}}, "inhibitor_on_the_clean_surfaces": {"Cu(111)": {"cell": "0.88 nm², 64 atoms before the gas, 4×4 k-points and 510 eV", "whole_molecule": {"held_by": "1 bond between its N and the face's Cu", "shortest_distances_Å": {"its N to the face's Cu": 2.21}, "bader_charge_of_the_bound_molecule_e": 0.06, "binding_energy_eV": {"r²SCAN+rVV10": -1.18, "rev-vdW-DF2": -0.86, "optB88-vdW": -0.96, "spread": "0.32 eV (27%)"}, "vibrations": "calculated", "desorption": {"log10_prefactor_per_second_at_250_C": 17.2, "log10_rate_constant_per_second": {"r²SCAN+rVV10": [4.3, 6.8, 8.4], "rev-vdW-DF2": [8.1, 9.8, 11.0], "optB88-vdW": [6.9, 8.9, 10.2], "spread": [3.8, 3.0, 2.6]}}}, "fastest_reaction_by_r²SCAN+rVV10_at_250_C": {"equation": "aniline → NHPh* + H*, by N–H scission", "doubts": ["Some of these results are doubtful; see the notes after them."], "sort": "scission of its N–H bond", "lengths_at_its_top_Å": {"N–H, parting": 1.62}, "bader_charge_of_the_gas's_atoms_at_its_end_e": -0.78, "reaction_energy_eV": {"r²SCAN+rVV10": -0.78, "rev-vdW-DF2": -0.26, "optB88-vdW": -0.29, "spread": "0.52 eV (67%)"}, "vibrations": "calculated", "log10_prefactor_per_second_at_250_C": 12.5, "notes_on_the_results": {"doubts": ["By r²SCAN+rVV10 at 250 °C its H could return within a second, so its rate holds only if that H is carried off.", "Its reaction energy is that of a lower form of the product, to which no way was calculated."]}}, "other_reactions": [{"equation": "aniline → C₆H₆N* + H*, by C–H scission", "r²SCAN+rVV10": {"reaction_energy_eV": -0.48}}]}, "chlorinated cristobalite": {"cell": "1.63 nm², 104 atoms before the gas, 1×1 k-points and 540 eV", "whole_molecule": {"held_by": "no bond or hydrogen bond, going by distances", "shortest_distances_Å": {"its H to the face's Cl": 2.64}, "bader_charge_of_the_bound_molecule_e": 0.0, "binding_energy_eV": {"r²SCAN+rVV10": -0.42, "rev-vdW-DF2": -0.38, "optB88-vdW": -0.54, "HSE06-D3(BJ)": -0.48, "ωB97M-V": -0.47, "spread": "0.16 eV (38%)"}, "vibrations": "calculated", "desorption": {"log10_rate_constant_per_second": {"r²SCAN+rVV10": [12.6, "at once", "at once"], "rev-vdW-DF2": ["at once", "at once", "at once"], "optB88-vdW": [11.1, 12.1, 12.8], "HSE06-D3(BJ)": [11.9, 12.8, "at once"], "ωB97M-V": [12.0, 12.8, "at once"]}}}, "fastest_reaction_by_r²SCAN+rVV10_at_250_C": {"equation": "Cl* + aniline → NHPh* + HCl", "sort": "condensation of its N–H with the face's Cl", "lengths_at_its_top_Å": {"Cl–Si, parting": 2.72, "H–N, parting": 1.05, "H–Cl, forming": 1.96, "N–Si, forming": 1.85}, "reaction_energy_with_the_by_product_in_the_gas_eV": {"r²SCAN+rVV10": 0.1, "rev-vdW-DF2": 0.1, "optB88-vdW": 0.0, "HSE06-D3(BJ)": 0.05, "ωB97M-V": 0.02, "spread": "0.10 eV (100%)"}, "desorption_barrier_of_the_by_product_eV": {"r²SCAN+rVV10": 0.31, "rev-vdW-DF2": 0.28, "optB88-vdW": 0.36, "HSE06-D3(BJ)": 0.31, "ωB97M-V": 0.3, "spread": "0.08 eV (26%)"}, "vibrations": "calculated", "log10_prefactor_per_second_at_250_C": 10.9}, "other_reactions": [{"equation": "aniline → NHPh* + H*, by N–H scission, opening one of the face's Si–O bonds", "r²SCAN+rVV10": {"reaction_energy_eV": 0.72}, "notes_on_the_results": {"doubts": ["At 250 °C its product mostly falls back."]}}]}}, "inhibitor_layers": {"Cu(111)": {"form": "a layer of C₆H₆N from aniline, held by N–Cu bonds (aniline → C₆H₆N* + ½ H₂)", "height_Å": 6.4, "bonds_to_the_face": {"N–Cu": {"for_each_molecule": 2.0, "mean_Å": 2.04}}, "share_of_the_face_hidden_from_above": 1.0, "widest_opening_from_above_Å": 0.1, "widest_opening_with_one_missing_Å": 1.8, "energy_of_adding_the_first_eV": {"r²SCAN+rVV10": -0.46, "rev-vdW-DF2": -0.1, "optB88-vdW": -0.18, "spread": "0.36 eV (78%)"}, "loss_by_H₂O": {"equation": "C₆H₆N* + H₂O → aniline + OH*", "doubts": ["Some of these results are doubtful; see the notes after them."], "reaction_energy_with_the_by_product_in_the_gas_eV": {"r²SCAN+rVV10": 0.24, "rev-vdW-DF2": 0.18, "optB88-vdW": 0.34, "spread": "0.16 eV (67%)"}, "the_same_with_the_product_settled_to_a_lower_form_which_the_rates_do_not_use_eV": {"r²SCAN+rVV10": 0.1, "rev-vdW-DF2": 0.03, "optB88-vdW": 0.17, "spread": "0.14 eV (140%)"}, "vibrations": "calculated", "log10_rate_per_molecule_per_second": {"r²SCAN+rVV10": [0.7, 0.9, 1.0], "rev-vdW-DF2": [-0.9, -0.4, 0.0], "optB88-vdW": [-0.5, 0.0, 0.3], "spread": [1.6, 1.3, 1.0]}, "notes_on_the_results": {"doubts": ["The layer is crowded, in that its weakest molecule gains 0.6 eV less than a lone one in r²SCAN+rVV10. Any one molecule's loss can relieve that, so a fast loss may only thin the layer."]}}, "notes_on_the_results": {"doubts": ["At 200 °C, with the inhibitor at 100 Pa and what it gives off at 0.1 Pa, this layer's free energy is about 1.2 eV a cell above that of the clean face, by r²SCAN+rVV10 and a lone molecule's thermal terms. So it would fill only with more of the inhibitor, or less of that gas."]}}, "chlorinated cristobalite": {"form": "a layer of C₆H₆N from aniline, held by N–Si bonds, in place of some of the face's Cl (aniline + Cl* → C₆H₆N* + HCl)", "molecules_in_the_cell": 8, "molecules_per_nm2": 4.9, "height_Å": 4.1, "bonds_to_the_face": {"N–Si": {"for_each_molecule": 1.0, "mean_Å": 1.71}}, "share_of_the_face_hidden_from_above": 0.97, "widest_opening_from_above_Å": 0.5, "widest_opening_with_one_missing_Å": 3.0, "energy_of_adding_the_first_eV": {"r²SCAN+rVV10": 0.1, "rev-vdW-DF2": 0.1, "optB88-vdW": -0.01, "HSE06-D3(BJ)": 0.05, "ωB97M-V": 0.02, "spread": "0.11 eV (110%)"}, "notes_on_the_results": {"doubts": ["By r²SCAN+rVV10 this form wouldn't be taken up in 100 s at 100 Pa and then stay for a second, between 100 and 300 °C, so the layer may not form."]}}}, "precursor_on_a_full_layer": {"chlorinated cristobalite": "It wasn't calculated, since this layer isn't shown to stay at any of these temperatures, by any of the methods."}, "precursor_on_a_layer_with_one_molecule_missing": {"Cu(111)": {"note": "These take the layer as given, though r²SCAN+rVV10 doesn't show it to stay at 350 °C.", "cell": "1.48 nm², with 199 atoms in the slab and its layer, 2×2 k-points and a cutoff of 510 eV", "not_searched": ["The products of scission of its Hf–Cl bond didn't keep their bonds as DFT relaxed them."], "whole_molecule": {"held_by": "no bond or hydrogen bond, going by distances", "shortest_distances_Å": {"its Hf to an inhibitor's H": 3.23}, "height_of_its_Hf_above_the_undisturbed_layer's_highest_heavy_atom_Å": 3.1, "bader_charge_of_the_bound_molecule_e": -0.01, "binding_energy_eV": {"r²SCAN+rVV10": -0.38, "rev-vdW-DF2": -0.32, "optB88-vdW": -0.5, "spread": "0.18 eV (47%)"}, "vibrations": "estimated", "desorption": {"log10_rate_constant_per_second": {"r²SCAN+rVV10": ["at once", "at once", "at once"], "rev-vdW-DF2": ["at once", "at once", "at once"], "optB88-vdW": [11.8, 12.8, "at once"]}}}}, "chlorinated cristobalite": "It wasn't calculated, since this layer isn't shown to stay at any of these temperatures, by any of the methods."}, "run_times": {"about": "Measured hours of all the calculations that this pair draws on, most of which other records share. A card is a GPU.", "programs": ["dft", "dft", "PET-MAD-S 1.6.0", "dft-python", "simple-dftd3 1.7"], "r²SCAN+rVV10": {"core_hours": 833.59}, "rev-vdW-DF2": {"core_hours": 161.72}, "optB88-vdW": {"core_hours": 164.18}, "HSE06-D3(BJ)": {"core_hours": 48.79}, "ωB97M-V": {"core_hours": 110.26}, "searches, and other runs": {"core_hours": 664.89, "card_hours": 0.21}}}